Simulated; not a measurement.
{"formula": "TiCr5P3", "space_group": "P2_1/m", "property": "Bader charges", "method": {"name": "r²SCAN, with Bader's analysis of the density", "program": "our DFT code", "known_error": "In our tests on over 100 crystals, our DFT code's and VASP's mean charges of an element differed by 0.01 e in the median, and by about 0.3 e at most, in perchlorates, where our DFT code's match a calculation with all the electrons."}, "notes": ["Sites are numbered by element in the order of the structure's list, and are given only where an element's atoms differ by 0.05 e or more.", "A Bader charge is not an oxidation state: in a salt it's usually smaller, and in an alloy it also counts how the atoms share the space.", "Our own script averages the atoms' charges, and gives any maximum of the density on a bond between two like atoms of a non-metal or metalloid to those atoms.", "Electrons between the atoms, as in an electride, count as an atom's unless the density has a maximum there.", "The remaining notes are on the crystal's structure and ground state.", "r²SCAN puts the magnetic metals Cr, Fe and Co too low in energy beside many of their compounds, so one that has been made can seem unstable, most of all where that element is among its competing phases.", "r²SCAN can give a metal moments that are too large, or that the real one lacks, and can choose the wrong order.", "r²SCAN's large moments on Cr made several metals' volumes over 5% too large in our tests."], "structure": {"cell": {"a": 7.024, "b": 3.57, "c": 9.335, "beta": 99.65}, "sites": [["Ti", "2e", 0.1969, 0.25, 0.2789], ["Cr", "2e", 0.0874, 0.25, 0.5916], ["Cr", "2e", 0.3715, 0.25, 0.0058], ["Cr", "2e", 0.4587, 0.25, 0.5771], ["Cr", "2e", 0.6809, 0.25, 0.2272], ["Cr", "2e", 0.8638, 0.25, -0.0075], ["P", "2e", 0.0831, 0.25, 0.8319], ["P", "2e", 0.5734, 0.25, 0.8246], ["P", "2e", 0.7631, 0.25, 0.4986]], "relaxed_in": "r²SCAN", "starting_structure": "a guess, made by putting other elements into another crystal's structure, and relaxing or resizing it with learned potentials"}, "values": {"mean_charges_e": {"Ti": 1.45, "Cr": 0.64, "P": -1.55}, "charges_of_unlike_sites_e": {"Cr1": 0.63, "Cr2": 0.58, "Cr3": 0.58, "Cr4": 0.83, "Cr5": 0.59}, "mean_basin_volumes_Å3": {"Ti": 10.7, "Cr": 10.5, "P": 17.5}}, "ground_state": {"method": "r²SCAN", "program": "our DFT code", "energy_above_hull_meV_per_atom": 68, "magnetic_order": "antiferromagnetic"}, "run_times": {"this_property": ["Our DFT code, r²SCAN single point with Bader charges (36 atoms, 196 k-points, spin-polarised): 2.8 min on 16 vCPUs (Intel Xeon)."]}}